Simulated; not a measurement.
{"material": "amorphous Sb₂₄Ga₁₉Se₅₀S₇", "family": "selector and phase-change alloys", "design": {"base": "Se", "second": "Ga", "second_percent": 19, "third": "Sb", "third_percent": 24, "fourth": "S", "fourth_percent": 7}, "nominal_atomic_percent": {"Ga": 19.0, "S": 7.0, "Sb": 24.0, "Se": 50.0}, "method": "One cell of this glass, which learned potentials quenched from the melt and DFT then relaxed. One cell's values scatter about the glass's. The melts were cooled under a load, which was chosen to bring six trial glasses near their measured densities. So fast a quench leaves more disorder than a real glass has, and the composition may really crystallise or unmix. VASP then calculated the cells in r²SCAN+rVV10 at one k-point, without spin. A cell counts as relaxed if no force is over 0.15 eV/Å. A learned potential proposes how the ions follow a strain or a field, and directions in which it slides are pinned. That can leave one cell's modulus a fifth too high. The moduli are Voigt's averages, an upper bound. Neighbours are counted within 0.4 Å of the sum of their covalent radii but not across four-membered rings, and their means are over the atoms. The mean bond length averages each kind of bond's median. The formation energy is from the elements' crystals and molecules, whose runs had their own cutoff and k-meshes, with no correction. The electrons' responses are plain r²SCAN's. The spectrum is of independent electrons on a finer mesh, with the empty bands raised by HSE06's shift. Tauc's line is fitted where α is 100,000 to 400,000 per cm. The index is at 1550 nm, from that spectrum alone. The index leaves out the defects' absorption, below the Tauc gap or under 0.25 eV in r²SCAN. A nearly gapless cell's index can be a fifth from the others'.", "check_against_measurements": {"summary": "Against measurements on chalcogenide films and glasses, this method's mean error, and its root-mean-square error in a change, were: density 3% low and 4% (32 cases, and 1 with no value); Young's modulus 14% low and 20% (32 cases); index 7% high and 11% (18 cases); dielectric constant κ 4% high and 24% (8 cases, and 2 with no value); Tauc gap 22% low and 29% (27 cases). Over amorphous materials of all sorts, they were 1% high and 2% for 50 bond lengths, and 1% high and 13% for 53 coordination numbers. Between like materials the Tauc gap did no better than predicting no change. There were too few cases to judge dielectric constant κ. No formation energy or thermal conductivity was compared.", "properties": {"density": {"bar": "met", "least_change_taken_as_resolved": "10%"}, "Young's modulus": {"bar": "missed, with an error in a change of 20%, against a bar of 13% and 44% for predicting no change", "least_change_taken_as_resolved": "22%"}, "refractive index": {"bar": "missed, with an error in a change of 11%, against a bar of 3.5% and 22% for predicting no change", "least_change_taken_as_resolved": "13%"}, "mean bond length": {"bar": "missed, with an error in a change of 2.7% among films, against a bar of 2% and 22% for predicting no change", "least_change_taken_as_resolved": "4%"}, "mean coordination number": {"bar": "missed, with an error in a change of 13% (15% among films), against a bar of 10% and 69% for predicting no change", "least_change_taken_as_resolved": "17%"}}, "failed": {"Tauc gap, between like materials": "an error in a change of 29%, against a bar of 9% and 24% for predicting no change"}}, "atoms_in_the_cell": {"Ga": 19, "S": 7, "Sb": 23, "Se": 49}, "density_g_per_cm3": 5.042, "youngs_modulus_gpa": 28.793, "mean_coordination": 2.898, "mean_bond_length_angstrom": 2.538, "formation_energy_ev_per_atom": -0.386, "static_dielectric_constant": 21.883, "refractive_index": 3.154, "tauc_gap_ev": 1.256, "bulk_modulus_gpa": 20.681, "shear_modulus_gpa": 11.354, "electronic_dielectric_constant": 9.854, "hse06_gap_between_levels_at_gamma_ev": 1.158, "failures": [], "structure_from_the_learned_potential": {"cubic_cell_side_angstrom": 13.833, "positions_angstrom": {"Ga": [[8.68, 8.133, 2.326], [0.048, 12.78, 4.74], [8.757, 3.234, 8.479], [7.061, 10.019, 13.333], [8.704, 6.691, 10.103], [2.073, 0.055, 7.799], [2.902, 5.588, 9.022], [5.652, 3.924, 10.758], [13.552, 11.182, 1.041], [6.37, 13.492, 12.615], [12.167, 8.965, 2.851], [9.774, 11.928, 1.621], [12.612, 2.517, 4.643], [13.645, 3.373, 7.776], [9.845, 0.422, 10.414], [12.793, 0.868, 1.598], [11.112, 3.726, 10.841], [2.706, 13.36, 1.698], [3.178, 8.483, 6.706]], "S": [[0.475, 10.065, 11.615], [10.034, 4.981, 9.252], [8.981, 11.193, 13.399], [6.822, 0.876, 5.869], [1.2, 13.262, 9.778], [1.516, 12.166, 6.362], [5.437, 11.65, 13.786]], "Sb": [[8.359, 10.595, 9.553], [10.014, 5.529, 3.724], [6.668, 0.441, 2.516], [2.455, 7.441, 3.433], [11.851, 3.971, 0.527], [5.945, 11.495, 2.437], [8.559, 2.457, 5.099], [8.882, 12.013, 7.004], [4.197, 6.242, 1.47], [0.62, 4.106, 11.165], [10.888, 8.09, 7.178], [1.128, 7.808, 12.696], [10.576, 9.907, 11.397], [5.17, 7.272, 12.123], [13.074, 12.368, 8.528], [2.202, 5.153, 5.368], [3.499, 2.35, 13.002], [5.416, 2.315, 7.316], [2.731, 11.05, 11.997], [0.555, 9.687, 8.789], [4.557, 11.644, 6.289], [13.813, 5.638, 2.065], [5.685, 5.226, 3.883]], "Se": [[11.01, 10.585, 6.469], [8.466, 8.074, 8.124], [7.496, 3.61, 2.929], [3.477, 3.432, 9.822], [3.06, 9.108, 13.824], [1.605, 2.177, 6.792], [0.881, 0.425, 3.035], [12.349, 5.492, 11.994], [7.036, 10.654, 5.824], [0.06, 10.66, 3.393], [0.49, 5.536, 8.874], [6.309, 6.095, 9.954], [4.399, 8.718, 4.653], [11.638, 12.628, 10.757], [1.37, 12.612, 13.632], [2.128, 5.125, 0.308], [13.673, 2.221, 13.664], [11.155, 2.268, 2.676], [7.769, 0.823, 0.243], [9.821, 6.284, 1.273], [3.007, 7.494, 10.596], [3.458, 11.564, 3.007], [8.333, 7.273, 4.566], [0.739, 3.615, 3.465], [12.289, 6.979, 4.181], [4.333, 0.332, 11.573], [10.005, 10.004, 3.105], [4.002, 1.498, 1.56], [5.669, 3.783, 13.108], [6.916, 2.23, 9.659], [12.128, 8.409, 9.513], [11.906, 4.057, 6.309], [10.152, 1.35, 8.194], [12.139, 0.289, 5.556], [6.112, 9.529, 11.182], [8.98, 13.302, 3.408], [6.619, 8.409, 1.197], [7.679, 13.042, 10.522], [4.508, 13.652, 8.136], [11.787, 12.775, 0.532], [12.925, 2.355, 9.889], [0.792, 8.419, 6.433], [7.616, 4.33, 6.643], [4.133, 6.271, 7.131], [12.717, 8.971, 0.483], [9.822, 2.214, 12.059], [4.025, 3.404, 4.616], [9.356, 7.6, 12.132], [3.991, 10.095, 8.283]]}}, "structure_relaxed_by_dft": {"cubic_cell_side_angstrom": 13.936, "positions_angstrom": {"Ga": [[8.743, 8.222, 2.349], [0.024, 12.899, 4.72], [8.885, 3.127, 8.486], [7.156, 10.095, 13.367], [8.783, 6.595, 10.19], [1.998, 0.064, 7.83], [2.99, 5.586, 9.135], [5.747, 3.809, 10.599], [13.642, 11.31, 1.057], [6.39, 13.616, 12.677], [12.236, 9.067, 2.849], [9.855, 12.024, 1.64], [12.737, 2.554, 4.709], [13.744, 3.417, 7.847], [9.998, 0.373, 10.542], [12.916, 0.921, 1.646], [11.226, 3.728, 10.92], [2.684, 13.5, 1.648], [3.217, 8.549, 6.816]], "S": [[0.568, 10.026, 11.664], [10.118, 4.928, 9.284], [9.126, 11.223, 13.488], [6.831, 0.882, 5.775], [1.185, 13.328, 9.835], [1.442, 12.258, 6.388], [5.524, 11.735, 13.817]], "Sb": [[8.455, 10.56, 9.907], [10.156, 5.684, 3.848], [6.634, 0.562, 2.457], [2.456, 7.616, 3.533], [12.008, 4.028, 0.568], [6.01, 11.705, 2.366], [8.585, 2.476, 5.005], [8.558, 12.097, 7.273], [4.212, 6.344, 1.559], [0.637, 4.184, 11.238], [10.795, 8.337, 7.214], [1.225, 7.872, 12.853], [10.703, 9.786, 11.66], [5.429, 6.717, 12.504], [13.11, 12.419, 8.656], [2.225, 5.271, 5.45], [3.439, 2.396, 12.989], [5.433, 2.337, 7.215], [2.752, 11.119, 12.14], [0.495, 9.681, 8.799], [4.373, 11.71, 6.278], [0.038, 5.698, 2.071], [5.785, 5.359, 3.967]], "Se": [[10.803, 10.895, 6.646], [8.456, 8.156, 8.327], [7.545, 3.751, 2.919], [3.547, 3.36, 9.752], [3.099, 9.251, 0.057], [1.571, 2.203, 6.817], [0.914, 0.469, 3.06], [12.477, 5.518, 12.061], [6.924, 10.762, 5.885], [0.064, 10.765, 3.394], [0.571, 5.59, 8.941], [6.39, 6.051, 10.0], [4.446, 8.82, 4.729], [11.681, 12.549, 10.905], [1.328, 12.728, 13.691], [2.189, 5.075, 0.465], [13.794, 2.25, 13.773], [11.296, 2.363, 2.688], [7.68, 1.011, 0.156], [9.973, 6.383, 1.375], [3.261, 7.235, 10.991], [3.506, 11.714, 2.948], [8.39, 7.412, 4.619], [0.747, 3.711, 3.567], [12.414, 7.13, 4.241], [4.385, 0.429, 11.585], [10.078, 10.115, 3.137], [3.979, 1.556, 1.437], [5.694, 3.963, 13.019], [6.998, 2.083, 9.584], [12.119, 8.424, 9.511], [11.989, 4.08, 6.393], [10.332, 1.237, 8.302], [12.206, 0.305, 5.519], [6.363, 9.615, 11.133], [8.943, 13.44, 3.322], [6.696, 8.518, 1.169], [7.805, 13.072, 10.684], [4.466, 13.796, 8.028], [11.877, 12.923, 0.594], [13.077, 2.389, 9.979], [0.845, 8.453, 6.404], [7.749, 4.296, 6.671], [4.205, 6.349, 7.246], [12.834, 9.095, 0.484], [9.938, 2.192, 12.146], [4.053, 3.532, 4.623], [9.434, 7.465, 12.259], [3.909, 10.228, 8.38]]}}, "run_times": ["melt and quench on a learned NEP in LAMMPS, and an anneal on PET-MAD-S 1.6, 6 runs (98 to 102 atoms): 777 to 1,399 s each on 4 vCPUs (AMD EPYC, Intel Xeon).", "r²SCAN+rVV10 relaxation in VASP, 6 runs (98 to 102 atoms): 633 to 1,966 s each on 16 vCPUs (AMD EPYC).", "r²SCAN response to a field in VASP, 4 runs (98 to 102 atoms): 1,187 to 7,247 s each on 16 vCPUs (AMD EPYC, Intel Xeon).", "r²SCAN+rVV10 force constants in VASP, 4 runs (98 to 102 atoms): 376 to 816 s each on 16 vCPUs (AMD EPYC, Intel Xeon).", "r²SCAN+rVV10 elastic constants in VASP, 6 runs (98 to 102 atoms): 679 to 1,713 s each on 16 vCPUs (AMD EPYC, Intel Xeon).", "HSE06 levels in VASP, 4 runs (98 to 102 atoms): 154 to 292 s each on 16 vCPUs (AMD EPYC, Intel Xeon).", "r²SCAN optical spectrum in VASP, 4 runs (98 to 102 atoms): 424 to 905 s each on 16 vCPUs (AMD EPYC, Intel Xeon)."]}